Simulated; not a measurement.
{"formula": "U4Tc7Ge6", "space_group": "Im-3m", "property": "electric field gradients and quadrupole couplings", "method": {"name": "r²SCAN", "program": "dft", "known_error": "In our tests on 74 crystals, none a known magnet or with a U, 83 quadrupole couplings lay typically 10% from the measured ones, but small ones can be far off, and in four salts with nearly degenerate d orbitals Fe's Mössbauer splittings were mostly 1.6 to 3 times too large."}, "notes": ["The gradients are for atoms at rest. Vzz is the tensor's principal value of largest size. A coupling is the size of eQVzz/h, for the isotope's tabulated quadrupole moment Q (Stone, IAEA, INDC(NDS)-0833, 2021). A site's number counts its element's sites in the structure's order.", "Spin–orbit coupling is left out, which can move the gradients at and beside U. In our tests it moved some heavy elements' by next to nothing, and Bi's in Bi₂Se₃ by over half.", "The gradients are those of the magnetic state, whose order, uneven filling of the orbitals or slight distortion can give a site a gradient or an asymmetry that the structure's symmetry forbids. Where it makes a site's atoms differ, the largest is given. An NQR line leaves out the hyperfine field of that order, which would split it.", "The remaining notes are on the crystal's structure and ground state.", "A partly filled 5f shell has several states in r²SCAN, and a calculation can end in one that is up to 0.1 eV per atom above the lowest, with another gap and another ranking of the magnetic orders. In our tests, r²SCAN's volumes for metals with moments on uranium ran from 4% too small to 7% too large.", "DFT can miss strong correlation in the 5f bands of uranium, so the real states at the Fermi level may be quite different.", "r²SCAN can give a metal moments that are too large, or that the real one lacks, and can choose the wrong order."], "caution": "The crystal's structure or ground state is in some doubt; see the notes after the results.", "values": {"sites": {"U": {"Vzz_1e21_V_per_m2": null}, "Tc1": {"Vzz_1e21_V_per_m2": 0.0}, "Tc2": {"Vzz_1e21_V_per_m2": -4.12, "asymmetry": 0.0, "isotope": "99Tc", "quadrupole_coupling_size_MHz": 12.8, "highest_NQR_line_MHz": 2.14}, "Ge": {"Vzz_1e21_V_per_m2": 0.8, "asymmetry": 0.0, "Vzz_axis": "along ⟨100⟩ (towards a neighbouring Tc)", "isotope": "73Ge", "quadrupole_coupling_size_MHz": 3.81, "highest_NQR_line_MHz": 0.634}}}, "structure": {"cell": {"a": 8.32}, "sites": [["U", "8c", 0.25, 0.25, 0.25], ["Tc", "2a", 0, 0, 0], ["Tc", "12d", 0.25, 0, 0.5], ["Ge", "12e", 0.3097, 0, 0]], "relaxed_in": "r²SCAN", "starting_structure": "a calculated one from the Materials Project"}, "ground_state": {"method": "r²SCAN", "program": "dft", "energy_above_hull_meV_per_atom": 0, "magnetic_order": "ferromagnetic"}, "notes_on_the_results": {"notes": ["In 10²¹ V/m², Vzz comes out as +24.7 (asymmetry 0.00) at U. That isn't given as a value, since the f shell may be partly filled, and this calculation can't be relied on for which of its orbitals are filled.", "Among the atoms of Ge, Vzz lies along 3 different directions.", "By Löwdin's projections, Ge's p orbital along the axis of Vzz holds 0.94 electrons, and the two across it 0.94 each on average. These counts move charge from anions to cations, so they compare only between sites with like neighbours, and to about 0.03 electron. In our tests an imbalance of under 0.2 electron followed the gradient poorly.", "At Tc2, a coarser mesh of k-points may change the gradient by up to a quarter, or by 0.04 × 10²¹ V/m² where it is small.", "The remaining notes are on the crystal's structure and ground state.", "The ground state's moments on uranium are the spins alone, without the orbital moments that spin–orbit coupling brings. The real moments on uranium, and their order, may be quite different, and in many such metals they vanish.", "Spin–orbit coupling takes the ground state's density of states at the Fermi level from 0.50 to 0.66 per eV per atom. So large a change may come from a sharp peak, and is then unreliable.", "Spin–orbit coupling takes the ground state's largest spin moment from 1.17 to 0.79 μB."]}, "run_times": {"this_property": ["r²SCAN single point with electric field gradients, 2 runs (17 atoms, spin-polarised): 48 s (7×7×7 k-mesh) and 76 s (9×9×9 k-mesh) on 16 vCPUs (AMD EPYC).", "r²SCAN single point (17 atoms, 8×8×8 k-mesh, spin-polarised): 68 s on 16 vCPUs (AMD EPYC).", "Together these used 51 vCPU-minutes."]}}